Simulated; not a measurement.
{"formula": "C8H8N2O4S2", "space_group": "P-1", "property": "Bader charges", "method": {"name": "r²SCAN+rVV10, with Bader's analysis of the density", "program": "our DFT code", "known_error": "In our tests on over 100 crystals, our DFT code's and VASP's mean charges of an element differed by 0.01 e in the median, and by about 0.3 e at most, in perchlorates, where our DFT code's match a calculation with all the electrons."}, "notes": ["Sites are numbered by element in the order of the structure's list, and are given only where an element's atoms differ by 0.05 e or more.", "A Bader charge is not an oxidation state: in a salt it's usually smaller, and in an alloy it also counts how the atoms share the space.", "Our own script averages the atoms' charges, and gives any maximum of the density on a bond between two like atoms of a non-metal or metalloid to those atoms.", "The remaining notes are on the crystal's structure and ground state.", "In a crystal of molecules, the gap in r²SCAN+rVV10 was typically 35 to 45% narrower than by G₀W₀ in our tests."], "caution": "The crystal's structure or ground state is in some doubt; see the notes after the results.", "structure": {"cell": {"a": 7.303, "b": 7.762, "c": 9.943, "alpha": 85.15, "beta": 87.43, "gamma": 64.44}, "sites": [["C", "2i", 0.0667, 0.1431, 0.0721], ["C", "2i", 0.0945, 0.7187, 0.5325], ["C", "2i", 0.1705, 0.5486, 0.6146], ["C", "2i", 0.1484, 0.7214, 0.3966], ["C", "2i", 0.2315, 0.1221, 0.9802], ["C", "2i", 0.2991, 0.3757, 0.5626], ["C", "2i", 0.2778, 0.5489, 0.3459], ["C", "2i", 0.3498, 0.3783, 0.4266], ["H", "2i", -0.0085, 0.8499, 0.5753], ["H", "2i", 0.1274, 0.5509, 0.7204], ["H", "2i", 0.0911, 0.8533, 0.3324], ["H", "2i", 0.1784, 0.1404, 0.8768], ["H", "2i", 0.2844, 0.2307, 0.9956], ["H", "2i", 0.3574, 0.2431, 0.6255], ["H", "2i", 0.353, -0.0214, -0.0017], ["H", "2i", 0.3295, 0.735, 0.8208], ["O", "2i", 0.1752, 0.5299, 0.1041], ["O", "2i", 0.346, 0.0943, 0.3055], ["O", "2i", 0.3215, 0.9501, 0.6124], ["O", "2i", 0.45, 0.6332, 0.1231], ["N", "2i", 0.065, 0.8424, 0.8545], ["N", "2i", 0.5183, 0.2915, 0.1938], ["S", "2i", 0.3474, 0.5196, 0.1743], ["S", "2i", 0.4824, 0.175, 0.3342]], "relaxed_in": "r²SCAN+rVV10", "starting_structure": "a measured one from the Crystallography Open Database"}, "values": {"mean_charges_e": {"C": 0.09, "H": 0.17, "O": -1.36, "N": -1.46, "S": 3.15}, "charges_of_unlike_sites_e": {"C1": 1.01, "C2": 0.01, "C3": -0.02, "C4": 0.02, "C5": 0.07, "C6": 0.02, "C7": -0.2, "C8": -0.2, "H1": 0.11, "H2": 0.1, "H3": 0.11, "H4": 0.1, "H5": 0.13, "H6": 0.12, "H7": 0.11, "H8": 0.55, "N1": -1.37, "N2": -1.55}, "mean_basin_volumes_Å3": {"C": 10.5, "H": 5.7, "O": 18.8, "N": 17.0, "S": 5.7}}, "ground_state": {"method": "r²SCAN+rVV10", "program": "our DFT code", "energy_above_hull_meV_per_atom": 323, "magnetic_order": "none"}, "notes_on_the_results": {"notes": ["The remaining notes are on the crystal's structure and ground state.", "The crystal's relaxation moved far from the starting structure.", "Its volume ends 9% smaller and its cell's c ends 8% shorter than in the measured structure from which it began. The calculation leaves out thermal and zero-point expansion."]}, "run_times": {"this_property": ["Our DFT code, r²SCAN+rVV10 single point with Bader charges (48 atoms, 80 k-points): 42 s on 16 vCPUs (Intel Xeon)."]}}